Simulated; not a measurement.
{"formula": "HfSiO4", "space_group": "I4_1/amd", "property": "a dopant's or impurity's charge states, levels and formation energy", "of": {"defect": "P on Hf's site"}, "series": ["Guests on Hf's site in HfSiO4 (I4_1/amd)", "P on Hf's site in different crystals"], "results": {"r²SCAN": {"method": {"name": "r²SCAN supercell at one k-point, searched from several starting structures in PBEsol, corrected for its size, and set against HSE06's band edges, with the energies of the states that are stable or nearly so from a larger supercell of 252 atoms", "program": "VASP 6.6.1 for the supercells and the alignment of the band edges, and our DFT code for the host's permittivities, gap in HSE06 and competing phases, with our own scripts for the search, the relaxations and the size correction", "known_error": "As it's run here, 16 levels of single donors were 0.12 eV from measured ones on average, or 39% of their mean depth. It gave no value for 4 more, which may be the harder ones. The tests of the method as it's run here weren't blind: the calculation, and our rules for which values count, were refined after results on those cases had been seen, though nothing was fitted to them. With earlier builds and no larger supercell, a blind test missed our pass mark on 20 donors, whose depths were 0.15 eV from measured ones on average (75% of the mean depth). Formation energies were checked only for 8 interstitial 3d metals in Si, and were 0.43 eV (16%) from measured ones on average, and mostly too low.", "formation_energies": "They are VASP's, all lowered by 0.15 eV, which is our DFT code's difference from it on single points at a charge of −1, each with its own elements. That is because VASP's PAW files here are lighter. At a charge of +1 the shifted energy still lies about 0.16 eV above our DFT code's."}, "values": {"host_band_gap_in_HSE06_eV": 7.25, "stable_charges": [1, -1, -2, -3], "further_charges_may_be_stable": true, "transition_levels": [{"charges": "+1/-1", "above_valence_band_eV": 2.68, "below_conduction_band_eV": 4.56}, {"charges": "-1/-2", "above_valence_band_eV": 6.07, "below_conduction_band_eV": 1.18}, {"charges": "-2/-3", "above_valence_band_eV": 6.35, "below_conduction_band_eV": 0.89}], "formation_energy_with_fermi_level_at_valence_band_top_eV": {"+1": 3.6, "0": 6.36, "-1": 8.96, "-2": 15.03, "-3": 21.38}, "formation_energy_with_fermi_level_in_mid_gap_eV": 5.34, "growth_for_these_energies": {"favours_the_defect": "most", "chemical_potentials_from_elements_at_0_K_eV": {"P": 0.0, "Hf": -4.76}, "in_equilibrium_with": ["elemental P", "solid SiO₂ from the Materials Project", "solid Hf₂O(PO₄)₂ from the Materials Project"]}, "unpaired_electrons": {"+1": 0, "-1": 0, "-2": 1, "-3": 0}}, "bader_charges": {"method": "Bader's partition of r²SCAN's density in our DFT code, on VASP's structures and spins, in units of e. They are usually much smaller than formal charges.", "by_the_cell's_charge": {"+1": {"guest": 3.74, "atom_that_it_replaces": 2.81, "nearest_neighbours": [{"element": "O", "count": 5, "mean_charge": -1.58, "in_the_perfect_crystal": -1.53}]}, "−1": {"guest": 2.26, "atom_that_it_replaces": 2.81, "nearest_neighbours": [{"element": "O", "count": 3, "mean_charge": -1.59, "in_the_perfect_crystal": -1.53}]}, "−2": {"guest": 1.43, "atom_that_it_replaces": 2.81, "nearest_neighbours": [{"element": "O", "count": 2, "mean_charge": -1.55, "in_the_perfect_crystal": -1.53}]}, "−3": {"guest": 0.85, "atom_that_it_replaces": 2.81, "nearest_neighbours": [{"element": "O", "count": 2, "mean_charge": -1.54, "in_the_perfect_crystal": -1.53}]}}}, "second_code": {"method": "Our DFT code repeated the stable states in r²SCAN as single points on VASP's structures and spins, with its own PAW files and its own energies of the elements. It then searched each for a lower electronic state, with the spin free and the atoms held. The structures, the band edges, any change in a larger supercell and any hydrogen-like estimate are taken from the first calculation, so those aren't checked.", "levels_above_valence_band": {"(+1/−1)": {"VASP_eV": 2.68, "dft_eV": 2.76, "difference_as_percent_of_the_gap": 1.1}, "(−1/−2)": {"VASP_eV": 6.07, "dft_eV": 6.15, "difference_as_percent_of_the_gap": 1.2}, "(−2/−3)": {"VASP_eV": 6.35, "dft_eV": 6.36, "difference_as_percent_of_the_gap": 0.1}}, "formation_energy_from_the_elements_in_mid_gap": {"VASP_eV": 10.25, "dft_eV": 10.1, "difference_as_percent": -1.4}, "search_by_charge": {"+1": "It found no state more than 0.05 eV lower.", "−1": "It found no state more than 0.05 eV lower.", "−2": "It found no state more than 0.05 eV lower.", "−3": "It found no state more than 0.05 eV lower."}}, "g0w0": {"method": "Our DFT code ran G₀W₀ from r²SCAN, without spin–orbit coupling, on the host's own cell, with a k-mesh of 3×3×3, and on the defect's closed shells, with the supercell's 96 sites and one k-point. A closed shell's quasiparticle gives the level with the atoms held, and our own code corrects that for the cell's size, taking its charge as a point. VASP's energy of the relaxation that follows is added where an electron leaves, and subtracted where one arrives. A level that takes several electrons at once is the mean of its steps. These levels weren't converged in the cell's size or checked against measurements, and a d or f level can depend strongly on the functional from which G₀W₀ starts.", "host's_gap_eV": 8.12, "levels": {"(+1/−1)": {"r²SCAN's_level_as_percent_of_HSE06's_gap": 37, "G₀W₀'s_level_above_its_valence_band_eV": 2.99, "as_percent_of_its_gap": 37, "steps": [{"from_charge": 1, "to_charge": 0, "G₀W₀'s_level_with_the_atoms_held_eV": 5.54, "r²SCAN's_relaxation_energy_eV": 2.38, "change_in_a_larger_supercell_eV": 0.12}, {"from_charge": -1, "to_charge": 0, "G₀W₀'s_level_with_the_atoms_held_eV": 1.61, "r²SCAN's_relaxation_energy_eV": 1.06, "change_in_a_larger_supercell_eV": 0.03}]}, "(−1/−2)": {"r²SCAN's_level_as_percent_of_HSE06's_gap": 84, "no_value_in_G₀W₀": "Some of the charge went to a band."}, "(−2/−3)": {"r²SCAN's_level_as_percent_of_HSE06's_gap": 88, "G₀W₀'s_level_above_its_valence_band_eV": 6.67, "as_percent_of_its_gap": 82, "steps": [{"from_charge": -3, "to_charge": -2, "G₀W₀'s_level_with_the_atoms_held_eV": 4.21, "r²SCAN's_relaxation_energy_eV": 2.52, "change_in_a_larger_supercell_eV": -0.05}]}}}}, "HSE06": {"method": {"name": "HSE06 supercell at one k-point, with the atoms relaxed from where r²SCAN left them after a search in PBEsol, and corrected for its size, with r²SCAN's changes of energy in a larger supercell of 252 atoms", "program": "Our DFT code, after the semilocal runs in VASP 6.6.1, with our own scripts for the search, the relaxations and the size correction", "known_error": "As it's run here, 19 levels of single donors were 0.10 eV from measured ones on average, or 32% of their mean depth. It gave no value for 1 more, which may be the harder ones. The tests of the method as it's run here weren't blind: the calculation, and our rules for which values count, were refined after results on those cases had been seen, though nothing was fitted to them. With an earlier build of VASP, no larger supercell and the atoms held, a blind test missed our pass mark on 20 donors, whose depths were 0.13 eV from measured ones on average (59% of the mean depth)."}, "values": {"host_band_gap_eV": 7.25, "stable_charges": [1, -1, -2, -3], "transition_levels": [{"charges": "+1/-1", "above_valence_band_eV": 2.81, "below_conduction_band_eV": 4.44}, {"charges": "-1/-2", "above_valence_band_eV": 6.27, "below_conduction_band_eV": 0.98}, {"charges": "-2/-3", "above_valence_band_eV": 6.4, "below_conduction_band_eV": 0.84}]}}, "DD-RSH-CAM": {"method": {"name": "DD-RSH-CAM supercell at one k-point, with the atoms relaxed from where r²SCAN left them after a search in PBEsol, and corrected for its size, with r²SCAN's changes of energy in a larger supercell of 252 atoms", "program": "Our DFT code, after the semilocal runs in VASP 6.6.1, with our own scripts for the search, the relaxations and the size correction", "known_error": "As it's run here, 20 levels of single donors were 0.15 eV from measured ones on average, or 50% of their mean depth, and mostly too deep. The tests of the method as it's run here weren't blind: the calculation, and our rules for which values count, were refined after results on those cases had been seen, though nothing was fitted to them. With an earlier build of VASP, no larger supercell and the atoms held, a blind test missed our pass mark on 17 donors, whose depths were 0.19 eV from measured ones on average (79% of the mean depth)."}, "values": {"host_band_gap_eV": 8.89, "stable_charges": [1, -1, -2, -3], "transition_levels": [{"charges": "+1/-1", "above_valence_band_eV": 3.85, "below_conduction_band_eV": 5.04}, {"charges": "-1/-2", "above_valence_band_eV": 7.44, "below_conduction_band_eV": 1.45}, {"charges": "-2/-3", "above_valence_band_eV": 7.71, "below_conduction_band_eV": 1.18}]}}}, "formation_energy_from_the_elements_in_mid_gap": {"about": "The guest comes from its element at 0 K, and any atom that it replaces returns to its own, so no compound limits their chemical potentials. The Fermi level is in the middle of HSE06's gap, and each method has its own lowest charge there. The elements have r²SCAN's structures and magnetic orders in each method, but for weak moments and moves worth under 0.05 eV, and any change that r²SCAN found in a larger supercell is added in each. Unless it's noted otherwise, the r²SCAN and rev-vdW-DF2 values are VASP's, shifted by our DFT code's difference from it on single points in r²SCAN. The HSE06 value comes from the same code and supercells as its levels, with no dispersion forces. The rev-vdW-DF2 value comes from single points in VASP on r²SCAN's structures and spins, at each charge within 0.5 eV of the lowest in r²SCAN. HSE06's and rev-vdW-DF2's formation energies haven't been checked against measurements. HSE06's value rests on elemental Hf, and a hybrid is poorly suited to a metal with partly filled d bands.", "r²SCAN": {"program": "VASP, shifted towards our DFT code", "charge": -1, "energy_eV": 10.1}, "HSE06": {"program": "our DFT code", "charge": -1, "energy_eV": 9.9, "by_charge_with_fermi_level_at_valence_band_top_eV": {"+1": 7.91, "−1": 13.52, "−2": 19.79, "−3": 26.19}}, "rev-vdW-DF2": {"program": "VASP, shifted towards our DFT code", "charge": -1, "energy_eV": 9.42}, "agreement": {"on_the_sign": "they agree", "spread_eV": 0.68, "spread_as_percent_of_the_mean_size": 7}}, "explaining_quantities": {"about": "These are for the first supercell, and the charges that came out stable, except those whose energy is only an estimate. Each functional relaxes from the last one's structure, and stops once it's predicted to gain under 8 meV more (16 in r²SCAN, after its first step), so distances may be a few hundredths of an Å off its own minimum, or still the last one's. One k-point can split bonds that should be equal, by as much as 6% for a soft centre in a narrow gap, and so a splitting of that size doesn't show a real distortion. A guest's move off its site may be false too. Orbitals are Kohn–Sham ones at the supercell's one k-point, which misses the band edges, and count from that functional's own valence-band top with no correction for the cell's charge, so they aren't transition levels. The nearest atoms needn't all be bonded.", "host_band_edges_on_r²SCAN's_structure_with_the_mean_potentials_aligned": {"r²SCAN": {"valence_band_top_eV": 0.0, "conduction_band_bottom_eV": 5.95}, "HSE06": {"valence_band_top_eV": -0.82, "conduction_band_bottom_eV": 6.43}}, "host_static_permittivity_in_r²SCAN_principal_values": [11.6, 11.6, 11.6], "r²SCAN": {"moments_and_shares": "within VASP's atomic spheres", "nearest_atoms_of_the_replaced_atom_Å": {"O": [2.11, 2.11, 2.11, 2.11, 2.26, 2.26, 2.26, 2.26]}, "by_charge": {"+1": {"nearest_atoms_Å": {"O": [1.61, 1.66, 1.66, 1.67, 1.83, 2.74, 3.1], "Si": [2.5]}, "guest_off_its_site_Å": 0.81, "largest_move_of_a_host_atom_Å": 0.48, "the_cell's_moment_μB": 0, "highest_filled_orbital": {"eV": 0.27, "percent_on_the_guest": 0}, "lowest_empty_orbital": {"eV": 3.73, "percent_on_the_guest": 41}}, "-1": {"nearest_atoms_Å": {"O": [1.73, 1.73, 1.78, 2.53, 2.54, 2.57, 2.75], "Si": [2.83]}, "guest_off_its_site_Å": 0.58, "largest_move_of_a_host_atom_Å": 0.23, "the_cell's_moment_μB": 0, "highest_filled_orbital": {"eV": 1.31, "percent_on_the_guest": 37}, "lowest_empty_orbital": {"eV": 5.87, "percent_on_the_guest": 3}}, "-2": {"nearest_atoms_Å": {"O": [1.83, 1.83, 2.47, 2.48, 2.53, 2.53, 2.68, 2.69]}, "guest_off_its_site_Å": 0.35, "largest_move_of_a_host_atom_Å": 0.38, "the_cell's_moment_μB": 1, "moment_on_the_guest_μB": 0.43, "highest_filled_orbital": {"eV": 3.91, "percent_on_the_guest": 59}, "lowest_empty_orbital": {"eV": 5.81, "percent_on_the_guest": 24}}, "-3": {"nearest_atoms_Å": {"O": [1.83, 1.91, 2.42, 2.47, 2.66, 2.79, 2.91], "Si": [2.44]}, "guest_off_its_site_Å": 0.56, "largest_move_of_a_host_atom_Å": 1.14, "the_cell's_moment_μB": 0, "highest_filled_orbital": {"eV": 3.14, "percent_on_the_guest": 47}, "lowest_empty_orbital": {"eV": 5.93, "percent_on_the_guest": 1}}}}, "HSE06": {"moments_and_shares": "Hirshfeld's and Voronoi's, in our DFT code", "nearest_atoms_of_the_replaced_atom_Å": {"O": [2.12, 2.12, 2.12, 2.12, 2.26, 2.26, 2.26, 2.26]}, "by_charge": {"+1": {"nearest_atoms_Å": {"O": [1.62, 1.65, 1.65, 1.66, 1.82, 2.78, 3.12], "Si": [2.49]}, "guest_off_its_site_Å": 0.83, "largest_move_of_a_host_atom_Å": 0.5, "the_cell's_moment_μB": 0, "highest_filled_orbital": {"eV": 0.3, "percent_on_the_guest": 0}, "lowest_empty_orbital": {"eV": 5.1, "percent_on_the_guest": 42}}, "-1": {"nearest_atoms_Å": {"O": [1.72, 1.72, 1.76, 2.54, 2.54, 2.57, 2.74], "Si": [2.82]}, "guest_off_its_site_Å": 0.58, "largest_move_of_a_host_atom_Å": 0.25, "the_cell's_moment_μB": 0, "highest_filled_orbital": {"eV": 1.54, "percent_on_the_guest": 40}, "lowest_empty_orbital": {"eV": 7.15, "percent_on_the_guest": 3}}, "-2": {"nearest_atoms_Å": {"O": [1.79, 1.79, 2.52, 2.52, 2.52, 2.52, 2.69, 2.69]}, "guest_off_its_site_Å": 0.39, "largest_move_of_a_host_atom_Å": 0.38, "the_cell's_moment_μB": 1, "moment_on_the_guest_μB": 0.63, "highest_filled_orbital": {"eV": 4.38, "percent_on_the_guest": 58}, "lowest_empty_orbital": {"eV": 7.02, "percent_on_the_guest": 36}}, "-3": {"nearest_atoms_Å": {"O": [1.8, 1.9, 2.44, 2.44, 2.66, 2.8, 2.91], "Si": [2.45]}, "guest_off_its_site_Å": 0.57, "largest_move_of_a_host_atom_Å": 1.14, "the_cell's_moment_μB": 0, "highest_filled_orbital": {"eV": 3.59, "percent_on_the_guest": 49}, "lowest_empty_orbital": {"eV": 7.19, "percent_on_the_guest": 1}}}}, "DD-RSH-CAM": {"moments_and_shares": "Hirshfeld's and Voronoi's, in our DFT code", "nearest_atoms_of_the_replaced_atom_Å": {"O": [2.13, 2.13, 2.13, 2.13, 2.26, 2.26, 2.26, 2.26]}, "by_charge": {"+1": {"nearest_atoms_Å": {"O": [1.6, 1.63, 1.63, 1.66, 1.81, 2.88], "Si": [2.47], "Hf": [3.13]}, "guest_off_its_site_Å": 0.88, "largest_move_of_a_host_atom_Å": 0.55, "the_cell's_moment_μB": 0, "highest_filled_orbital": {"eV": 0.32, "percent_on_the_guest": 0}, "lowest_empty_orbital": {"eV": 7.16, "percent_on_the_guest": 42}}, "-1": {"nearest_atoms_Å": {"O": [1.68, 1.7, 1.72, 2.57, 2.59, 2.61, 2.81], "Si": [2.82]}, "guest_off_its_site_Å": 0.63, "largest_move_of_a_host_atom_Å": 0.28, "the_cell's_moment_μB": 0, "highest_filled_orbital": {"eV": 1.89, "percent_on_the_guest": 45}, "lowest_empty_orbital": {"eV": 8.79, "percent_on_the_guest": 1}}, "-2": {"nearest_atoms_Å": {"O": [1.75, 1.75, 2.52, 2.52, 2.61, 2.61]}, "guest_off_its_site_Å": 0.46, "largest_move_of_a_host_atom_Å": 0.4, "the_cell's_moment_μB": 1, "moment_on_the_guest_μB": 0.63, "highest_filled_orbital": {"eV": 4.8, "percent_on_the_guest": 59}, "lowest_empty_orbital": {"eV": 8.73, "percent_on_the_guest": 24}}, "-3": {"nearest_atoms_Å": {"O": [1.77, 1.89, 2.46, 2.55, 2.73, 2.79, 2.9], "Si": [2.5]}, "guest_off_its_site_Å": 0.61, "largest_move_of_a_host_atom_Å": 1.13, "the_cell's_moment_μB": 0, "highest_filled_orbital": {"eV": 4.22, "percent_on_the_guest": 52}, "lowest_empty_orbital": {"eV": 8.82, "percent_on_the_guest": 1}}}}}, "structure": {"host": {"relaxed_in": "r²SCAN", "relaxed_by": "our DFT code", "origin_choice": 2, "cell": {"a": 6.581, "c": 5.971}, "sites": [["Hf", "4a", 0, 0.75, 0.125], ["Si", "4b", 0, 0.25, 0.375], ["O", "16h", 0, 0.0654, 0.1948]], "starting_structure": "a measured one from the Crystallography Open Database"}, "defect_in_r²SCAN": {"supercell_vectors_Å": [[6.581, -6.581, 5.971], [6.581, 6.581, 5.971], [-6.581, -6.581, 5.971]], "the_16_nearest_atoms_from_the_guest_by_charge_Å": {"+1": [["O", 0.0, -0.86, -1.36], ["O", -1.63, 0.28, 0.17], ["O", 1.63, 0.28, 0.17], ["O", 0.0, -1.36, 0.97], ["O", 0.0, 1.41, -1.17], ["Si", 0.0, 0.41, -2.47], ["O", 0.0, 2.53, 1.06], ["O", 1.32, 0.42, 2.78], ["O", -1.33, 0.42, 2.78], ["Hf", 0.0, -3.06, -0.89], ["Si", -3.07, 0.4, -0.8], ["Si", 3.07, 0.4, -0.8], ["Si", 0.0, -2.66, 2.13], ["O", 2.04, -2.85, -0.38], ["O", -2.04, -2.85, -0.38], ["Si", 0.0, 0.45, 3.66]], "-1": [["O", -0.14, -1.63, 0.56], ["O", 1.71, 0.21, -0.19], ["O", -0.21, -0.72, -1.61], ["O", 1.0, 0.39, 2.29], ["O", -2.51, 0.36, -0.14], ["O", -0.26, 1.77, -1.84], ["O", -0.27, 2.66, 0.61], ["Si", -0.3, 0.5, -2.77], ["O", -1.63, 0.41, 2.35], ["Hf", -0.29, -2.95, -1.3], ["Si", 2.97, 0.39, -1.27], ["Si", -0.3, 0.45, 3.22], ["Si", -0.27, -2.82, 1.73], ["O", 1.78, -2.86, -0.84], ["Hf", 2.97, 0.42, 1.79], ["O", 2.98, -1.65, 1.33]], "-2": [["O", -0.13, -1.8, 0.32], ["O", 1.8, 0.13, -0.33], ["O", -2.44, 0.2, -0.35], ["O", -0.2, 2.44, 0.35], ["O", -0.24, -1.15, -2.24], ["O", 1.15, 0.24, 2.24], ["O", -1.57, 0.23, 2.16], ["O", -0.23, 1.58, -2.17], ["Si", -0.24, 0.26, 3.03], ["Si", -0.26, 0.24, -3.03], ["Si", -0.22, -2.98, 1.48], ["Si", 2.99, 0.22, -1.48], ["Hf", 3.04, 0.24, 1.55], ["Hf", -0.24, -3.04, -1.55], ["O", 1.83, -3.04, -1.09], ["O", 3.04, -1.83, 1.09]], "-3": [["O", 1.82, 0.15, 0.01], ["O", -0.15, -1.81, 0.61], ["O", -2.41, 0.2, 0.02], ["Si", -0.23, 0.15, -2.43], ["O", -0.25, 1.68, -1.79], ["O", -0.22, 2.53, 0.77], ["O", 1.1, 0.24, 2.56], ["O", -0.32, -1.54, -2.45], ["O", -1.56, 0.26, 2.57], ["Si", 3.05, 0.26, -1.08], ["Hf", -0.23, -3.13, -1.15], ["Si", -0.23, 0.3, 3.44], ["Si", -0.22, -2.91, 1.86], ["Hf", 2.99, 0.28, 1.96], ["O", 1.84, -3.02, -0.69], ["Hf", -0.24, 3.5, -1.05]]}}}, "notes": {"on all the methods": ["Charges from +1 to −3 were calculated, in a supercell of 96 atoms whose images lie 11.1 Å apart. There, at one mean-value k-point, away from Γ, VASP relaxed 74 defect structures with PBEsol, and then, with r²SCAN, the best at each charge that the defect held. A relaxation stops, often at its first step in the second functional, once it is predicted to gain under 4 meV more in the first or 8 meV in the second (16 after its first step), and that gain is counted. One that runs out of steps may have up to 50 meV left. The size correction (after Kumagai and Oba) uses a static permittivity of 11.6. Of the structures in PBEsol, 44 began from random distortions, at charges of +1, 0, −1, −2 and −3. Where PBEsol left other forms near the best there, the lowest few were relaxed in r²SCAN too. Last, six in PBEsol began from the best structure of a nearby charge. That stage, with its finds carried to nearby charges, lowered the first supercell's own state by 0.12 eV at 0. Since the first supercell's size can decide between close structures, one more of them, at a charge of −2, was relaxed in r²SCAN in a larger one too. No clearly lower state came of that.", "Only the nearest neighbours are listed, so longer bonds may be left out.", "Every value leaves out spin–orbit coupling, which in r²SCAN hardly changes the host's gap.", "The host was relaxed with its symmetry kept. On a coarser k-mesh that both codes took, VASP's gap with the supercell's PAW files differs from our DFT code's in HSE06 by −0.108 eV (−1.5%), and in DD-RSH-CAM by −0.195 eV (−2.2%). The conduction-band bottom is set by our DFT code's gap, so depths below it from VASP's cells would change by as much against VASP's own.", "DD-RSH-CAM's share of exact exchange comes from the electronic permittivity in r²SCAN, and wasn't made self-consistent. Fitted to the screening in the random-phase approximation on r²SCAN's bands, its inverse range is 1.49 Å⁻¹.", "The search can still miss a lower structure. In 91 settled defects of a random sample, twelve further random starting structures at each charge that they held lowered the least energy at some Fermi level by over 0.1 eV in 11, in r²SCAN's first supercell. The median of those falls was 0.4 eV (17% of the gap), and the largest 1.9 eV. Counting unstable charges too, 27 of 424 states fell by over 0.1 eV. This record's values include no such further random structures.", "At a charge of 0, the stage with random starts replaced the search's earlier state, for a gain of under 0.5 eV. That earlier state didn't go on to any larger supercell or hybrid, where it could be the lower. ", "To scale any error here, 0.1 eV is 1.4% of this crystal's gap in HSE06. The tests and other runs of ours that the methods' notes cite mostly used earlier builds of the programs."], "on r²SCAN": ["Aligned by the mean electrostatic potential, HSE06's valence-band top lies 0.82 eV below r²SCAN's, and its conduction-band bottom 0.48 eV above r²SCAN's, whose gap is 5.95 eV with the supercell's settings. Unless it is said below, a deep level stays put while those edges move, so its depth changes by that edge's shift.", "With r²SCAN, VASP also relaxed the states that are stable or nearly so in a larger supercell, of 252 atoms whose images lie 14.5 Å apart, and corrected them likewise. That changed their energies by −0.07 eV at +1, +0.05 eV at 0, +0.08 eV at −1, +0.09 eV at −2 and +0.03 eV at −3. The results include those changes, while the structures and the relaxation that follows a capture are the first cell's. Any other charge takes the change of the nearest one that was repeated. Counting from the valence-band top, the first cell alone gave (+1/−1) at 2.60 eV; (−1/−2) at 6.06 eV; (−2/−3) at 6.41 eV.", "The level (+1/−1) takes more than one electron at once, but there the charge 0 lies 0.07 eV higher, so near that a negative U isn't shown.", "At a charge of +1, it has 5 O at 1.61 to 1.83 Å, where Hf had 8 O at 2.12 to 2.26 Å (of which 3 O are now 2.74 to 3.11 Å away), and lies 0.8 Å off the site. At a charge of −1, it has 3 O at 1.73 to 1.78 Å, where Hf had 8 O at 2.12 to 2.26 Å (of which 5 O are now 2.53 to 2.89 Å away), and lies 0.6 Å off the site. At a charge of −2, with one unpaired electron and 66% of the atoms' spin on one P, it has 2 O at 1.83 Å, where Hf had 8 O at 2.12 to 2.26 Å (of which 6 O are now 2.47 to 2.69 Å away), and lies 0.4 Å off the site. At a charge of −3, it has 2 O at 1.83 to 1.91 Å, where Hf had 8 O at 2.12 to 2.26 Å (of which 6 O are now 2.42 to 3.02 Å away), and lies 0.6 Å off the site, and one O atom has moved 1.1 Å away from the defect's site.", "Of that relaxation, 0.35 eV is the correction for the cell's size, mostly for the ions' polarisation beyond it. The motion and its forces are only those within the cell. By the forces that set off that motion, the phonons' mean energy is 77 meV, and so the Huang–Rhys factor is 31. The two states' parabolas cross 0.47 eV up, which is the classical barrier to capture without light. Any error in HSE06's gap passes into these energies. That isn't among the levels above, since the state at a charge of 0 misses being stable by 0.07 eV where it comes nearest. In that state, with one unpaired electron and 45% of the atoms' spin on one P, it has 5 O at 1.64 to 2.28 Å, where Hf had 8 O at 2.12 to 2.26 Å (of which 3 O are now 2.71 to 2.99 Å away), and lies 0.7 Å off the site. Stiff modes rule the phonons' mean energy, so the Huang–Rhys factor is a lower bound. The electron is taken from its band's edge, though by this method it first traps itself in this crystal, by 0.55 eV, which would lower the zero-phonon line by as much. In our tests of an earlier version of this method in GaN, emission peaks were 0.15 to 0.9 eV too low, or 4 to 26% of its gap.", "O₂ is taken as no richer than at 1000 K and 1 bar, and all else is at 0 K. With the Fermi level less than 0.12 eV below the conduction-band bottom its energy is below zero, so it would form until it had pushed the Fermi level back.", "HSE06 often makes so wide a gap too narrow, by a few tenths of an eV or, in the widest, by over 2 eV, so levels may lie further from one edge or both than is given, and one just inside the true gap may be missed. The edges' error also passes into the formation energies of charged states, and of those with a shallow or localised carrier.", "The chemical potentials rest on energies at 0 K in r²SCAN, by our DFT code, of the elements, the host and any competing phases, each relaxed within its symmetry and searched for lower magnetic states in small cells. Those phases were picked from lists of known and predicted crystals by earlier calculations and learned potentials' estimates, so one may have been missed. Unmeasured cells that seem to be only the host with a little of the guest weren't counted."], "on HSE06": ["Our DFT code then relaxed the perfect cell and five of the defect's structures in HSE06, on the same lattice. The perfect cell's atoms moved by up to 0.01 Å, which gained 0.07 eV, and the defect's structures were given the same moves beforehand. The valence-band top and the gap of 7.24 eV are HSE06's by our DFT code for the crystal's own cell, whose atoms were relaxed likewise, but on a k-mesh and with its symmetry kept. That hardly changed the gap.", "At each structure's end our DFT code searched for a lower electronic state, with the net spin free. The atoms were held in that search, so it can miss a state that is lower only once they have moved. For the states that count it found none more than 0.03 eV lower.", "With r²SCAN, VASP also relaxed the states that are stable or nearly so in a larger supercell, of 252 atoms whose images lie 14.5 Å apart, and corrected them likewise. That changed their energies by −0.07 eV at +1, +0.05 eV at 0, +0.08 eV at −1, +0.09 eV at −2 and +0.03 eV at −3. HSE06 wasn't run in that cell, and its energies at those charges are given the same changes. Any other charge takes the change of the nearest one that was repeated.", "As the Fermi level rises through the gap, the defect's charge goes from +1 to −1, then −2, then −3. (+1/−1) lies 2.81 eV above the valence-band top and 4.44 eV below the conduction-band bottom. It takes more than one electron at once (negative U), and there the charge 0 lies 0.28 eV higher. (−1/−2) lies 6.27 eV above the valence-band top and 0.98 eV below the conduction-band bottom. (−2/−3) lies 6.40 eV above the valence-band top and 0.84 eV below the conduction-band bottom.", "Counting from the valence-band top, the study from r²SCAN's energies, in the same gap, has (+1/−1) at 2.68 eV; (−1/−2) at 6.07 eV; (−2/−3) at 6.35 eV.", "At a charge of +1, it has 5 O at 1.62 to 1.82 Å, where Hf had 8 O at 2.12 to 2.26 Å (of which 3 O are now 2.78 to 3.13 Å away), and lies 0.8 Å off the site. At a charge of −1, it has 3 O at 1.72 to 1.76 Å, where Hf had 8 O at 2.12 to 2.26 Å (of which 5 O are now 2.54 to 2.90 Å away), and lies 0.6 Å off the site. At a charge of −2, with one unpaired electron and 63% of the atoms' spin on one P, it has 2 O at 1.79 Å, where Hf had 8 O at 2.12 to 2.26 Å (of which 6 O are now 2.52 to 2.69 Å away), and lies 0.4 Å off the site. At a charge of −3, it has 3 O at 1.80 to 2.44 Å, where Hf had 8 O at 2.12 to 2.26 Å (of which 5 O are now 2.44 to 3.02 Å away), and lies 0.6 Å off the site, and one O atom has moved 1.1 Å away from the defect's site.", "The defect's own relaxation in HSE06 gained 0.04 eV at +1, 0.02 eV at 0, 0.04 eV at −1, 0.05 eV at −2 and 0.04 eV at −3.", "The following capture's numbers are only for information, and aren't settled, since one of its two states isn't counted as stable. At a charge of +1 the defect can capture an electron from the conduction-band bottom, which frees 4.16 eV. Of that relaxation, 0.36 eV is the correction for the cell's size, mostly for the ions' polarisation beyond it. The motion and its forces are only those within the cell. By the forces that set off that motion, the phonons' mean energy is 80 meV, and so the Huang–Rhys factor is 29. The two states' parabolas cross 0.36 eV up, which is the classical barrier to capture without light. Any error in HSE06's gap passes into these energies. This capture is at the level (+1/0), 3.09 eV above the valence-band top and 4.16 eV below the conduction-band bottom. That isn't among the levels above, since the state at a charge of 0 misses being stable by 0.28 eV where it comes nearest.", "The charge −2 is stable by only 0.07 eV, which is within this method's error, so it may not be stable at all. HSE06 often makes so wide a gap too narrow, by a few tenths of an eV or, in the widest, by over 2 eV, so levels may lie further from one edge or both than is given, and one just inside the true gap may be missed."], "on DD-RSH-CAM": ["Our DFT code then relaxed the perfect cell and five of the defect's structures in DD-RSH-CAM, on the same lattice. The perfect cell's atoms moved by up to 0.01 Å, which gained 0.30 eV, and the defect's structures were given the same moves beforehand. The valence-band top and the gap of 8.89 eV are DD-RSH-CAM's by our DFT code for the crystal's own cell, whose atoms were relaxed likewise, but on a k-mesh and with its symmetry kept. That narrowed the gap by 0.03 eV. DD-RSH-CAM's share of exact exchange falls from 100% at short range to 27% at long range, which is the inverse of the crystal's electronic permittivity, and is half way between at 0.3 Å. Where a band edge is made of d levels whose shell isn't full, DD-RSH-CAM's gap can be far too wide: by 1 to 3 eV in the monoxides from MnO to NiO (Liu et al., 2020, J. Phys.: Condens. Matter 32, 015502). In our tests it is 0.7 eV too wide in TiO₂, whose shell is empty, and in LiCoO₂, whose cobalt has no moment, it is 6.5 eV where HSE06 gives 4.2.", "At each structure's end our DFT code searched for a lower electronic state, with the net spin free. The atoms were held in that search, so it can miss a state that is lower only once they have moved. For the states that count it found none more than 0.03 eV lower.", "With r²SCAN, VASP also relaxed the states that are stable or nearly so in a larger supercell, of 252 atoms whose images lie 14.5 Å apart, and corrected them likewise. That changed their energies by −0.07 eV at +1, +0.05 eV at 0, +0.08 eV at −1, +0.09 eV at −2 and +0.03 eV at −3. DD-RSH-CAM wasn't run in that cell, and its energies at those charges are given the same changes. Any other charge takes the change of the nearest one that was repeated.", "As the Fermi level rises through the gap, the defect's charge goes from +1 to −1, then −2, then −3. (+1/−1) lies 3.85 eV above the valence-band top and 5.04 eV below the conduction-band bottom. It takes more than one electron at once (negative U), and there the charge 0 lies 0.34 eV higher. (−1/−2) lies 7.44 eV above the valence-band top and 1.45 eV below the conduction-band bottom. (−2/−3) lies 7.71 eV above the valence-band top and 1.18 eV below the conduction-band bottom.", "Counting from the valence-band top, the study from r²SCAN's energies, in HSE06's gap of 7.2 eV, has (+1/−1) at 2.68 eV; (−1/−2) at 6.07 eV; (−2/−3) at 6.35 eV. That puts (+1/−1) 4.56 eV, (−1/−2) 1.18 eV and (−2/−3) 0.89 eV below HSE06's conduction-band bottom.", "At a charge of +1, it has 5 O at 1.60 to 1.81 Å, where Hf had 8 O at 2.13 to 2.26 Å (of which 3 O are now 2.88 to 3.17 Å away), and lies 0.9 Å off the site. At a charge of −1, it has 3 O at 1.68 to 1.72 Å, where Hf had 8 O at 2.13 to 2.26 Å (of which 5 O are now 2.57 to 2.95 Å away), and lies 0.6 Å off the site. At a charge of −3, it has 3 O at 1.77 to 2.46 Å, where Hf had 8 O at 2.13 to 2.26 Å (of which 5 O are now 2.55 to 3.06 Å away), and lies 0.6 Å off the site, and one O atom has moved 1.1 Å away from the defect's site.", "The defect's own relaxation in DD-RSH-CAM gained 0.13 eV at +1, 0.10 eV at 0, 0.08 eV at −1, 0.11 eV at −2 and 0.10 eV at −3.", "The following capture's numbers are only for information, and aren't settled, since one of its two states isn't counted as stable. At a charge of +1 the defect can capture an electron from the conduction-band bottom, which frees 4.70 eV. Of that relaxation, 0.36 eV is the correction for the cell's size, mostly for the ions' polarisation beyond it. The motion and its forces are only those within the cell. By the forces that set off that motion, the phonons' mean energy is 79 meV, and so the Huang–Rhys factor is 35. That makes the band 1.09 eV wide at half its height in the cold, and 1.14 eV at 300 K. The two states' parabolas cross 0.36 eV up, which is the classical barrier to capture without light. Any error in DD-RSH-CAM's gap passes into these energies. This capture is at the level (+1/0), 4.19 eV above the valence-band top and 4.70 eV below the conduction-band bottom. That isn't among the levels above, since the state at a charge of 0 misses being stable by 0.34 eV where it comes nearest."]}, "run_times": ["HSE06 single point, with a search for lower states, in our DFT code, 2 runs (96 atoms): 658 to 739 s each on 8 vCPUs (AMD EPYC, Intel Xeon).", "HSE06 relaxation, with a search for lower states, in our DFT code, 7 runs (96 atoms): 410 to 4,954 s each on 8 vCPUs (AMD EPYC, Intel Xeon).", "HSE06 band edges of the host in our DFT code (12 atoms): 18 s on 16 vCPUs (AMD EPYC).", "HSE06 relaxation of the host's own cell in our DFT code (12 atoms): 39 s on 8 vCPUs (AMD EPYC).", "HSE06 band edges of the host in our DFT code (12 atoms): 88 s on 8 vCPUs (Intel Xeon).", "DD-RSH-CAM single point, with a search for lower states, in our DFT code, 2 runs (96 atoms): 839 to 2,180 s each on 8 vCPUs (AMD EPYC, Intel Xeon).", "DD-RSH-CAM relaxation, with a search for lower states, in our DFT code, 7 runs (96 atoms): 620 to 3,497 s each on 8 vCPUs (AMD EPYC, Intel Xeon).", "DD-RSH-CAM band edges of the host in our DFT code (12 atoms): 33 s on 16 vCPUs (AMD EPYC).", "DD-RSH-CAM relaxation of the host's own cell in our DFT code (12 atoms): 637 s on 8 vCPUs (Intel Xeon).", "DD-RSH-CAM band edges of the host in our DFT code (12 atoms): 148 s on 8 vCPUs (Intel Xeon).", "HSE06 single point of a reference in our DFT code, 2 runs (2 to 4 atoms): 20 to 61 s each on 8 vCPUs (AMD EPYC).", "r²SCAN single point, with a search for lower states, in our DFT code, 5 runs (96 atoms): 58 to 351 s each on 8 vCPUs (AMD EPYC, Intel Xeon).", "r²SCAN single point of a reference in our DFT code, 2 runs (2 to 4 atoms): 3 to 7 s each on 8 vCPUs (AMD EPYC).", "G₀W₀ of the host in our DFT code (12 atoms): 10 s on 16 vCPUs (AMD EPYC).", "G₀W₀ of a doped supercell in our DFT code, 3 runs (96 atoms): 124 to 134 s each on 16 vCPUs (Intel Xeon)."]}